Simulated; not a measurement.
{"formula": "Y2TiRh4P3", "space_group": "P-4m2", "property": "Bader charges", "method": {"name": "r²SCAN, with Bader's analysis of the density", "program": "our DFT code", "known_error": "In our tests on over 100 crystals, our DFT code's and VASP's mean charges of an element differed by 0.01 e in the median, and by about 0.3 e at most, in perchlorates, where our DFT code's match a calculation with all the electrons."}, "notes": ["Sites are numbered by element in the order of the structure's list, and are given only where an element's atoms differ by 0.05 e or more.", "A Bader charge is not an oxidation state: in a salt it's usually smaller, and in an alloy it also counts how the atoms share the space.", "Our own script averages the atoms' charges, and gives any maximum of the density on a bond between two like atoms of a non-metal or metalloid to those atoms.", "Electrons between the atoms, as in an electride, count as an atom's unless the density has a maximum there."], "values": {"mean_charges_e": {"Y": 1.76, "Ti": 1.37, "Rh": -0.71, "P": -0.68}, "charges_of_unlike_sites_e": {"Rh1": -0.36, "Rh2": -0.35, "Rh3": -1.07, "P1": -0.78, "P2": -0.63}, "mean_basin_volumes_Å3": {"Y": 14.4, "Ti": 10.3, "Rh": 18.3, "P": 16.8}}, "structure": {"cell": {"a": 3.943, "c": 10.462}, "sites": [["Y", "2g", 0, 0.5, 0.2685], ["Ti", "1a", 0, 0, 0], ["Rh", "1c", 0.5, 0.5, 0.5], ["Rh", "1d", 0, 0, 0.5], ["Rh", "2g", 0, 0.5, 0.8584], ["P", "1b", 0.5, 0.5, 0], ["P", "2g", 0, 0.5, 0.6363]], "relaxed_in": "r²SCAN", "starting_structure": "a calculated one from the Alexandria database"}, "ground_state": {"method": "r²SCAN", "program": "our DFT code", "energy_above_hull_meV_per_atom": 59, "magnetic_order": "none"}, "run_times": {"this_property": ["Our DFT code, r²SCAN single point with Bader charges (10 atoms, 588 k-points): 33 s on 4 vCPUs (AMD EPYC)."]}}